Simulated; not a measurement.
{"formula": "NiRh3B2", "space_group": "Ibam", "property": "Bader charges", "method": {"name": "r²SCAN, with Bader's analysis of the density", "program": "our DFT code", "known_error": "In our tests on over 100 crystals, our DFT code's and VASP's mean charges of an element differed by 0.01 e in the median, and by about 0.3 e at most, in perchlorates, where our DFT code's match a calculation with all the electrons."}, "notes": ["Sites are numbered by element in the order of the structure's list, and are given only where an element's atoms differ by 0.05 e or more.", "A Bader charge is not an oxidation state: in a salt it's usually smaller, and in an alloy it also counts how the atoms share the space.", "Our own script averages the atoms' charges, and gives any maximum of the density on a bond between two like atoms of a non-metal or metalloid to those atoms.", "Electrons between the atoms, as in an electride, count as an atom's unless the density has a maximum there."], "caution": "The crystal's structure or ground state is in some doubt; see the notes after the results.", "values": {"mean_charges_e": {"Ni": 0.19, "Rh": -0.1, "B": 0.06}, "charges_of_unlike_sites_e": {"Rh1": -0.07, "Rh2": -0.12}, "mean_basin_volumes_Å3": {"Ni": 11.2, "Rh": 14.4, "B": 6.8}}, "structure": {"cell": {"a": 5.092, "b": 9.903, "c": 5.383}, "sites": [["Ni", "4c", 0, 0, 0], ["Rh", "4b", 0.5, 0, 0.25], ["Rh", "8g", 0, 0.2233, 0.25], ["B", "8j", 0.1981, 0.3593, 0]], "relaxed_in": "r²SCAN", "starting_structure": "a calculated one from the Alexandria database"}, "ground_state": {"method": "r²SCAN", "program": "our DFT code", "energy_above_hull_meV_per_atom": 35, "magnetic_order": "antiferromagnetic", "kind_of_order_is_decided_in_this_method": false}, "notes_on_the_results": {"notes": ["The remaining notes are on the crystal's structure and ground state.", "Another structure of this formula, one from Alexandria in space group C2/m, lies 21 meV per atom below the crystal.", "The magnetic order is undecided, since the lowest states are too close to rank with confidence. DFT often gives a metal weak moments that the real one lacks, so this one's may not be real."]}, "run_times": {"this_property": ["Our DFT code, r²SCAN single point with Bader charges (24 atoms, 500 k-points, spin-polarised): 1.9 min on 16 vCPUs (AMD EPYC)."]}}